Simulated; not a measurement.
{"formula": "Rb4TlO3", "space_group": "Cc", "property": "Bader charges", "method": {"name": "r²SCAN+rVV10, with Bader's analysis of the density", "program": "our DFT code", "known_error": "In our tests on over 100 crystals, our DFT code's and VASP's mean charges of an element differed by 0.01 e in the median, and by about 0.3 e at most, in perchlorates, where our DFT code's match a calculation with all the electrons."}, "notes": ["A Bader charge is not an oxidation state: in a salt it's usually smaller, and in an alloy it also counts how the atoms share the space.", "Our own script averages the atoms' charges, and gives any maximum of the density on a bond between two like atoms of a non-metal or metalloid to those atoms.", "The values leave out spin–orbit coupling.", "The remaining notes are on the crystal's structure and ground state.", "r²SCAN+rVV10 can choose the wrong magnetic order, or give one to a crystal that really has none."], "caution": "The crystal's structure or ground state is in some doubt; see the notes after the results.", "values": {"mean_charges_e": {"Rb": 0.79, "Tl": 0.68, "O": -1.27}, "mean_basin_volumes_Å3": {"Rb": 27.7, "Tl": 32.2, "O": 18.9}}, "structure": {"cell": {"a": 12.581, "b": 6.815, "c": 10.236, "beta": 114.39}, "sites": [["Rb", "4a", 0, 0.1474, 0], ["Rb", "4a", 0.0808, 0.3268, 0.6897], ["Rb", "4a", 0.196, 0.2075, 0.3985], ["Rb", "4a", 0.2718, 0.3476, 0.0931], ["Tl", "4a", 0.377, 0.1778, 0.7722], ["O", "4a", 0.031, 0.4892, 0.4207], ["O", "4a", 0.2136, 0.0058, 0.6696], ["O", "4a", 0.3114, 0.433, 0.8536]], "relaxed_in": "r²SCAN+rVV10", "starting_structure": "a calculated one from the Alexandria database"}, "ground_state": {"method": "r²SCAN+rVV10", "program": "our DFT code", "energy_above_hull_meV_per_atom": 84, "magnetic_order": "antiferromagnetic"}, "notes_on_the_results": {"notes": ["The remaining notes are on the crystal's structure and ground state.", "Where a spin is spread over several atoms, as here, the gap in r²SCAN+rVV10 was typically about half of HSE06's in our tests.", "By the formula's charges, its Tl has a partly filled s shell, so in the real crystal those ions may split into two valences, and have no moments. In our tests the lowest forms of BaBiO₃, SrBiO₃ and BiO₂ had two Bi sites and no moments."]}, "run_times": {"this_property": ["Our DFT code, r²SCAN+rVV10 single point with Bader charges (16 atoms, 108 k-points, spin-polarised): 84 s on 16 vCPUs (Intel Xeon)."]}}